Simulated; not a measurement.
{"formula": "BaCaNi3Ge2", "space_group": "Pmma", "property": "orbital make-up of the electronic states", "method": {"name": "r²SCAN, with Löwdin's projections of the states", "program": "our DFT code", "known_error": "In our tests on 61 crystals, our DFT code and VASP agreed within 0.05 eV on a centre and 1 point on a share nine times in ten, but another choice of orbitals often changes a share by 10 to 60% of itself, and typically moves a centre by 0.1 eV, or by 0.3 for an early metal's d and 0.7 for a metal's p."}, "notes": ["Our DFT code projects the states on free atoms' orbitals, made orthogonal by Löwdin's method, and our own script averages over energy, so counts and shares are approximate.", "A shell's centre is the mean energy of the middle 80% of its filled states, over all its element's atoms, and its marks are the means around their 10% and 90% points. Its count includes its share of the bonds, so a formally empty shell has one too.", "Energies are from the Fermi level, and states are counted down to −12 eV, or −17 for Ba 5p, Ge 4s and Ge 4p. A shell may have gaps between its marks, so its centre is a mean and needn't be a level. Weight in a distant band can pull a mark far out, and the centre too.", "Densities of states are of both spins, and are converged to about 5%, except beside narrow peaks and in dips. Those at the Fermi level are averaged over about 0.1 eV, so beside a steep edge they take in its tail.", "The rest of the states lies in shells that aren't named, such as most elements' outer s, or in no orbital, as between the atoms. Most metals' empty p shells aren't projected on, so their neighbours' counts and shares take in part of that weight.", "The empty d shells of Ba and Ca are projected on for the shares, and not for the counts.", "The d shells of Ba and Ca are wide enough to take in part of the neighbours' states, so their weight at the Fermi level can be too high.", "These states are calculated without spin–orbit coupling, which would split Ba 5p."], "structure": {"cell": {"a": 9.476, "b": 4.041, "c": 7.318}, "sites": [["Ba", "2a", 0, 0, 0], ["Ca", "2f", 0.25, 0.5, 0.3384], ["Ni", "2e", 0.25, 0, 0.6584], ["Ni", "4j", 0.0744, 0.5, 0.637], ["Ge", "2c", 0, 0, 0.5], ["Ge", "2f", 0.25, 0.5, 0.8548]], "relaxed_in": "r²SCAN", "starting_structure": "a calculated one, made by putting other elements into a structure from the Materials Project or the Crystallography Open Database and relaxing it with the learned potential PET-OMat"}, "values": {"filled_shells": {"Ba 5p": {"electrons_per_atom": 6.0, "centre_eV": -13.6, "lower_mark_eV": -13.9, "upper_mark_eV": -12.7}, "Ni 3d": {"electrons_per_atom": 9.0, "centre_eV": -1.81, "lower_mark_eV": -3.3, "upper_mark_eV": -0.8}, "Ge 4s": {"electrons_per_atom": 1.6, "centre_eV": -8.87, "lower_mark_eV": -10.0, "upper_mark_eV": -5.1}, "Ge 4p": {"electrons_per_atom": 3.6, "centre_eV": -2.88, "lower_mark_eV": -5.1, "upper_mark_eV": -0.6}}, "states_at_the_fermi_level_per_eV_per_atom": 0.54, "mean_states_per_eV_per_atom_in_ranges_from_the_fermi_level": {"−1.5 to 0 eV": 1.26, "−0.3 to 0 eV": 0.75, "0 to 0.3 eV": 0.38, "0 to 1.5 eV": 0.57}, "shares_at_the_fermi_level_percent": {"Ni 3d": 52, "Ge 4p": 23, "Ba 5d": 9, "Ca 3d": 5, "Ge 4s": 1, "the rest": 10}, "states_at_the_fermi_level_per_eV_per_atom_of_its_element": {"Ba 5d": 0.34, "Ca 3d": 0.21, "Ni 3d": 0.65, "Ge 4s": 0.019, "Ge 4p": 0.44}}, "ground_state": {"method": "r²SCAN", "program": "our DFT code", "energy_above_hull_meV_per_atom": 44, "magnetic_order": "none"}, "notes_on_the_results": {"notes": ["Within 1.5 eV of the Fermi level the density of states, per eV and atom and averaged over about 0.1 eV, is highest (2.49) at −1.15 eV. It stays above half of that from −2.48 to −0.88 eV, which reaches beyond those 1.5 eV. Within 1.5 eV of the Fermi level it is lowest (0.35) at +0.20 eV."]}, "run_times": {"this_property": ["Our DFT code, r²SCAN single point with density of states, 2 runs (14 atoms, 180 k-points, 1,008-point k-mesh for the density of states): 41 to 46 s each on 16 vCPUs (AMD EPYC).", "Of these, the runs added for the analysis of the shells (methods run: r²SCAN) used 11 vCPU-minutes.", "Of these, the runs added for the analysis of the Fermi level (methods run: r²SCAN) used 12 vCPU-minutes.", "A calculation may also rest on runs that weren't added for it."]}}